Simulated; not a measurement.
{"formula": "Na14Cd2O9", "space_group": "P-3", "property": "point defect", "of": {"defect": "Na vacancy", "site": ["Na", "2c", 0, 0, 0.2539]}, "method": {"name": "r²SCAN supercell at one k-point, searched from several starting structures in PBEsol, corrected for its size, and set against HSE06's band edges", "program": "VASP 6.6.1, with our DFT code for the band edges and the permittivity, and pydefect 0.10.1 for the correction", "known_error": "This sort of defect wasn't checked systematically, but donors' levels deeper than 0.1 eV were 0.4 eV from measured ones on average, and anion vacancies' 0.6 eV, and localised holes were up to 0.8 eV too deep; formation energies were 0.5 eV off for Schottky and Frenkel pairs, nearly all in halides, and a like calculation of neutral oxygen vacancies was 0.8 eV off."}, "notes": ["The remaining notes are on the crystal's structure and ground state.", "The gap of an oxide of Zn, Cd, In or tetravalent Sn in r²SCAN is often half the real one."], "caution": "Some of these results are doubtful; see the notes after them.", "structure": {"cell": {"a": 6.728, "c": 9.374}, "sites": [["Na", "2c", 0, 0, 0.2539], ["Na", "6g", 0.0411, 0.3583, 0.0922], ["Na", "6g", 0.0609, 0.6867, 0.4094], ["Cd", "2d", "1/3", "2/3", 0.7403], ["O", "1a", 0, 0, 0], ["O", "2d", "1/3", "2/3", 0.9753], ["O", "6g", 0.0388, 0.6947, 0.6598]], "relaxed_in": "r²SCAN", "starting_structure": "a calculated one from the Materials Project"}, "values": {"host_band_gap_eV": 2.89, "stable_charges": [0, -1], "further_charges_may_be_stable": true, "transition_levels": [{"charges": "0/-1", "above_valence_band_eV": 1.38, "below_conduction_band_eV": 1.51, "kind": "hole localised at the defect"}], "formation_energy_with_fermi_level_at_valence_band_top_eV": {"0": 0.84, "-1": 2.22}, "formation_energy_with_fermi_level_in_mid_gap_eV": 0.77, "growth_for_these_energies": {"favours_the_defect": "most", "chemical_potentials_from_elements_at_0_K_eV": {"Na": -1.48}, "in_equilibrium_with": ["O₂ gas at 1000 K and 1 bar", "solid Na₂O from the Materials Project"]}, "opposite_growth": {"chemical_potentials_from_elements_at_0_K_eV": {"Na": -0.6}, "in_equilibrium_with": ["elemental Cd", "solid Na₂O from the Materials Project", "solid Na₆CdO₄ from Alexandria"], "adds_to_formation_energy_eV": 0.88}, "unpaired_electrons": {"0": 1, "-1": 0}, "capture_of_a_carrier": {"charge_before": 0, "captures": "electron", "zero_phonon_line_eV": 1.51, "relaxation_energy_eV": 0.81, "mean_phonon_energy_meV": 39, "huang_rhys_factor": 20.9, "classical_barrier_to_nonradiative_capture_eV": 0.15, "emission_peak_if_radiative_eV": 0.7, "emission_width_at_300_K_eV": 0.52}}, "ground_state": {"method": "r²SCAN", "program": "our DFT code", "energy_above_hull_meV_per_atom": 2, "magnetic_order": "none"}, "notes_on_the_results": {"notes": ["Charges from +1 to −1 were calculated, in a supercell of 75 atoms whose images lie 11.5 Å apart. There, at one mean-value k-point, away from Γ, VASP relaxed eleven defect structures with PBEsol, and then, with r²SCAN, the best at each charge that the defect held. A relaxation stops, often at its first step in the second functional, once it is predicted to gain under 4 meV more in the first or 8 meV in the second, and that gain is counted. One that runs out of steps may have up to 50 meV left. The size correction (after Kumagai and Oba) uses a static permittivity of 6.6 to 7.7 by axis. Of three sites it is on the one that is lowest at a charge of −1, by 0.34 and 0.39 eV in PBEsol. Its other charges were started only there, and on another site its levels may differ.", "Aligned by the mean electrostatic potential, HSE06's valence-band top lies 0.69 eV below r²SCAN's, and its conduction-band bottom 0.19 eV above r²SCAN's, whose gap is 2.00 eV with the supercell's settings. Unless it is said below, a deep level stays put while those edges move, so its depth changes by that edge's shift.", "At the level (0/−1) the hole is localised on a single O (one with 7 Na neighbours). Its energy is taken from the orbital that it empties, in the distorted cell with that orbital filled, since r²SCAN would spread it out, and moves with the valence-band top from r²SCAN to HSE06. It isn't known whether the defect can turn positive, since no starting structure put a second hole into the first one's distortion.", "At a charge of −1, its 4 nearest O (at first 2.34 to 2.38 Å away) move about 0.15 Å outwards, and its 6 nearest Na (at first 2.75 Å away) move about 0.3 Å inwards. At a charge of 0 the defect has the localised hole. 89% of its orbital is on one O. The O's 7 bonds to Na, of 2.33 to 2.37 Å, lengthen by between 0.07 and 0.16 Å.", "These energies put the crystal 2 meV per atom above its competing phases of other formulas, which is within the functional's error, so it is taken as level with them, which narrows the chemical potentials' range or fixes them.", "At a charge of 0 the defect can capture an electron from the conduction-band bottom, which frees 1.51 eV. The atoms then move, by 2.4 amu^½ Å in mass-weighted distance, and give 0.81 eV to phonons, so the emission peaks at 0.70 eV. Of that relaxation, 0.36 eV is the correction for the cell's size, mostly for the ions' polarisation beyond it. The motion and its forces are only those within the cell. By the forces that set off that motion, the phonons' mean energy is 39 meV, and so the Huang–Rhys factor is 21. That makes the band 0.42 eV wide at half its height in the cold, and 0.52 eV at 300 K. The two states' parabolas cross 0.15 eV up, which is the classical barrier to capture without light. Any error in HSE06's gap passes into these energies. Stiff modes rule the phonons' mean energy, so the Huang–Rhys factor is a lower bound. In our tests in GaN, this method's emission peaks were 0.15 to 0.9 eV too low.", "By this method a hole also traps itself in the perfect crystal, by 0.66 eV, so no more than the rest of its depth binds it to the defect.", "O₂ is taken as no richer than at 1000 K and 1 bar, and all else is at 0 K. With the Fermi level less than 0.67 eV below the conduction-band bottom its energy is below zero, so it would form until it had pushed the Fermi level back.", "HSE06 often makes so wide a gap too narrow, by a few tenths of an eV or, in the widest, by over 2 eV, so levels may lie further from one edge or both than is given, and one just inside the true gap may be missed. The edges' error also passes into the formation energies of charged states, and of those with a shallow or localised carrier."]}, "run_times": {"this_property": ["Our DFT code, r²SCAN single point (25 atoms, 24 k-points): 13 s on 4 vCPUs (AMD EPYC).", "Our DFT code, HSE06 single point (25 atoms, 24 k-points): 55 s on 16 vCPUs (AMD EPYC).", "Our DFT code, r²SCAN single point with band energies (25 atoms, 48 k-points, bands at 4 k-points): 16 s on 4 vCPUs (AMD EPYC).", "Our DFT code, r²SCAN DFPT Γ-point phonons, permittivity and Born charges with their ground state (25 atoms, 48 k-points, further k-points of its own for the field's response): 73 s on 16 vCPUs (AMD EPYC).", "pydefect, finite-size charge corrections, 15 runs: 2 to 4 s each on 4 vCPUs (AMD EPYC), summing to 40 s.", "Its runs, timed or not, include those on the perfect crystal, and any on an element, but not those behind its hull of competing phases."]}}